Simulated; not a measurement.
{"series": "Ions by the loss of H from SiHₙMe, in the gas", "what_changes": "the number of H ligands, n", "about": "These values are gathered from the members' own records, and the series may have further members that aren't given here. A pair of members is compared in the methods that have both. The methods disagree on it if two put it in opposite orders, each by more than any stated margin, and it's otherwise too close to tell if one is within that margin. Signs are counted likewise. A percentage is null where the mean size is within the margin. Agreement between methods doesn't show that they're right.", "quantities": [{"quantity": "the threshold at 0 K of dissociative attachment, with the electron on what is lost, in eV", "methods_and_checks": ["A threshold is the least energy that an electron has to bring for the parts at rest, with no barrier or resonance calculated, and a negative one means that the step gives out energy. Single points in PySCF, in a triple-zeta basis with diffuse functions (quadruple zeta for CCSD(T)), on ωB97X-D3(BJ) structures, with a shared spin–orbit shift and, unless the value is vertical, zero-point energy. A member may never have been made. Each ion has the lowest form that any start reached. Other isomers weren't searched for, and may lie lower. Thresholds of attachment aren't checked against measurements."], "members": [{"member": "e⁻ + SiHMe → SiMe + H⁻", "ωB97M-V": 2.5, "PBE0-D3(BJ)": 2.47, "r²SCAN-D4": 2.4, "B2GP-PLYP-D3(BJ)": 2.62, "CCSD(T)": 2.5}, {"member": "e⁻ + SiH2Me → SiHMe + H⁻", "ωB97M-V": 1.99, "PBE0-D3(BJ)": 2.38, "r²SCAN-D4": 2.45, "B2GP-PLYP-D3(BJ)": 2.38, "CCSD(T)": 2.14}, {"member": "e⁻ + SiH3Me → SiH2Me + H⁻", "ωB97M-V": 3.2, "PBE0-D3(BJ)": 3.15, "r²SCAN-D4": 3.06, "B2GP-PLYP-D3(BJ)": 3.34, "CCSD(T)": 3.21}], "agreement": {"margin": 0.05, "all methods": {"on_each_member's_sign": {"agree": 3, "disagree": 0}, "on_each_pair's_order": {"agree": 2, "disagree": 0, "too_close_to_tell": 1}}, "PBE0-D3(BJ) against ωB97M-V": {"on_each_member's_sign": {"agree": 3, "disagree": 0}, "on_each_pair's_order": {"agree": 3, "disagree": 0}, "mean_difference": 0.103, "mean_absolute_difference_as_percent_of_the_mean_size": 6.1, "mean_absolute_difference_in_changes_between_members_as_percent_of_their_mean_size": 36.4}, "r²SCAN-D4 against ωB97M-V": {"on_each_member's_sign": {"agree": 3, "disagree": 0}, "on_each_pair's_order": {"agree": 2, "disagree": 0, "too_close_to_tell": 1}, "mean_difference": 0.0733, "mean_absolute_difference_as_percent_of_the_mean_size": 9.1, "mean_absolute_difference_in_changes_between_members_as_percent_of_their_mean_size": 49.6}, "B2GP-PLYP-D3(BJ) against ωB97M-V": {"on_each_member's_sign": {"agree": 3, "disagree": 0}, "on_each_pair's_order": {"agree": 3, "disagree": 0}, "mean_difference": 0.217, "mean_absolute_difference_as_percent_of_the_mean_size": 8.5, "mean_absolute_difference_in_changes_between_members_as_percent_of_their_mean_size": 22.3}, "CCSD(T) against ωB97M-V": {"on_each_member's_sign": {"agree": 3, "disagree": 0}, "on_each_pair's_order": {"agree": 3, "disagree": 0}, "mean_difference": 0.0533, "mean_absolute_difference_as_percent_of_the_mean_size": 2.1, "mean_absolute_difference_in_changes_between_members_as_percent_of_their_mean_size": 12.4}}}, {"quantity": "the threshold at 0 K of dissociative ionisation, in eV", "methods_and_checks": ["A threshold is the least energy that an electron has to bring for the parts at rest, with no barrier or resonance calculated, and a negative one means that the step gives out energy. Single points in PySCF, in a triple-zeta basis with diffuse functions (quadruple zeta for CCSD(T)), on ωB97X-D3(BJ) structures, with a shared spin–orbit shift and, unless the value is vertical, zero-point energy. A member may never have been made. Each ion has the lowest form that any start reached. Other isomers weren't searched for, and may lie lower. The check that follows covers only the members that are marked as within it. On 16 measured thresholds of dissociative ionisation (of halomethanes, three hydrides and three carbonyls), ωB97M-V is off by a mean of 0.25 eV (2.1%), which passes the limit of 3% that was set beforehand, as do its trends."], "members": [{"member": "e⁻ + SiHMe → SiMe⁺ + H + 2 e⁻", "ωB97M-V": 10.05, "PBE0-D3(BJ)": 10.15, "r²SCAN-D4": 10.25, "B2GP-PLYP-D3(BJ)": 10.08, "CCSD(T)": 10.24}, {"member": "e⁻ + SiH2Me → SiHMe⁺ + H + 2 e⁻", "ωB97M-V": 11.05, "PBE0-D3(BJ)": 11.12, "r²SCAN-D4": 11.21, "B2GP-PLYP-D3(BJ)": 11.07, "CCSD(T)": 11.25}, {"member": "e⁻ + SiH3Me → SiH2Me⁺ + H + 2 e⁻", "ωB97M-V": 11.17, "PBE0-D3(BJ)": 11.16, "r²SCAN-D4": 11.25, "B2GP-PLYP-D3(BJ)": 11.13, "CCSD(T)": 11.29}], "agreement": {"margin": 0.05, "all methods": {"on_each_member's_sign": {"agree": 3, "disagree": 0}, "on_each_pair's_order": {"agree": 2, "disagree": 0, "too_close_to_tell": 1}}, "PBE0-D3(BJ) against ωB97M-V": {"on_each_member's_sign": {"agree": 3, "disagree": 0}, "on_each_pair's_order": {"agree": 2, "disagree": 0, "too_close_to_tell": 1}, "mean_difference": 0.0533, "mean_absolute_difference_as_percent_of_the_mean_size": 0.6, "mean_absolute_difference_in_changes_between_members_as_percent_of_their_mean_size": 9.8}, "r²SCAN-D4 against ωB97M-V": {"on_each_member's_sign": {"agree": 3, "disagree": 0}, "on_each_pair's_order": {"agree": 2, "disagree": 0, "too_close_to_tell": 1}, "mean_difference": 0.147, "mean_absolute_difference_as_percent_of_the_mean_size": 1.4, "mean_absolute_difference_in_changes_between_members_as_percent_of_their_mean_size": 10.7}, "B2GP-PLYP-D3(BJ) against ωB97M-V": {"on_each_member's_sign": {"agree": 3, "disagree": 0}, "on_each_pair's_order": {"agree": 3, "disagree": 0}, "mean_difference": 0.00333, "mean_absolute_difference_as_percent_of_the_mean_size": 0.3, "mean_absolute_difference_in_changes_between_members_as_percent_of_their_mean_size": 6.2}, "CCSD(T) against ωB97M-V": {"on_each_member's_sign": {"agree": 3, "disagree": 0}, "on_each_pair's_order": {"agree": 2, "disagree": 0, "too_close_to_tell": 1}, "mean_difference": 0.17, "mean_absolute_difference_as_percent_of_the_mean_size": 1.6, "mean_absolute_difference_in_changes_between_members_as_percent_of_their_mean_size": 7.1}}}, {"quantity": "the threshold at 0 K of dissociative attachment, with the electron on what remains, in eV", "methods_and_checks": ["A threshold is the least energy that an electron has to bring for the parts at rest, with no barrier or resonance calculated, and a negative one means that the step gives out energy. Single points in PySCF, in a triple-zeta basis with diffuse functions (quadruple zeta for CCSD(T)), on ωB97X-D3(BJ) structures, with a shared spin–orbit shift and, unless the value is vertical, zero-point energy. A member may never have been made. Each ion has the lowest form that any start reached. Other isomers weren't searched for, and may lie lower. Thresholds of attachment aren't checked against measurements."], "members": [{"member": "e⁻ + SiHMe → SiMe⁻ + H", "ωB97M-V": 2.56, "PBE0-D3(BJ)": 2.16, "r²SCAN-D4": 2.08, "B2GP-PLYP-D3(BJ)": 2.37, "CCSD(T)": 2.39}, {"member": "e⁻ + SiH2Me → SiHMe⁻ + H", "ωB97M-V": 2.15, "PBE0-D3(BJ)": 2.12, "r²SCAN-D4": 2.17, "B2GP-PLYP-D3(BJ)": 2.22, "CCSD(T)": 2.16}, {"member": "e⁻ + SiH3Me → SiH2Me⁻ + H", "ωB97M-V": 2.79, "PBE0-D3(BJ)": 2.72, "r²SCAN-D4": 2.77, "B2GP-PLYP-D3(BJ)": 2.86, "CCSD(T)": 2.81}], "agreement": {"margin": 0.05, "all methods": {"on_each_member's_sign": {"agree": 3, "disagree": 0}, "on_each_pair's_order": {"agree": 2, "disagree": 1}}, "PBE0-D3(BJ) against ωB97M-V": {"on_each_member's_sign": {"agree": 3, "disagree": 0}, "on_each_pair's_order": {"agree": 2, "disagree": 0, "too_close_to_tell": 1}, "mean_difference": -0.167, "mean_absolute_difference_as_percent_of_the_mean_size": 6.7, "mean_absolute_difference_in_changes_between_members_as_percent_of_their_mean_size": 57.8}, "r²SCAN-D4 against ωB97M-V": {"on_each_member's_sign": {"agree": 3, "disagree": 0}, "on_each_pair's_order": {"agree": 2, "disagree": 1}, "mean_difference": -0.16, "mean_absolute_difference_as_percent_of_the_mean_size": 6.9, "mean_absolute_difference_in_changes_between_members_as_percent_of_their_mean_size": 78.1}, "B2GP-PLYP-D3(BJ) against ωB97M-V": {"on_each_member's_sign": {"agree": 3, "disagree": 0}, "on_each_pair's_order": {"agree": 3, "disagree": 0}, "mean_difference": -0.0167, "mean_absolute_difference_as_percent_of_the_mean_size": 4.4, "mean_absolute_difference_in_changes_between_members_as_percent_of_their_mean_size": 40.6}, "CCSD(T) against ωB97M-V": {"on_each_member's_sign": {"agree": 3, "disagree": 0}, "on_each_pair's_order": {"agree": 3, "disagree": 0}, "mean_difference": -0.0467, "mean_absolute_difference_as_percent_of_the_mean_size": 2.7, "mean_absolute_difference_in_changes_between_members_as_percent_of_their_mean_size": 29.7}}}]}